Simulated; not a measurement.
{"formula": "ScMn2", "space_group": "P6_3/mmc", "property": "relaxed structure and ground state", "method": {"name": "AM05", "program": "VASP 6.6.1", "in_general": "The crystal is relaxed with density functional theory in VASP, a plane-wave PAW code, using AM05, a GGA functional, with spin. DFT starts from a learned potential's guess (PET-MAD or PET-OMat) where that lies near the starting structure, and from the starting structure too where the guess goes far. A few collinear magnetic orders are tried wherever a moment survives, and the relaxation keeps the starting symmetry unless such an order lowers it. All this is at 0 K, for perfectly ordered crystals, without zero-point energy, spin–orbit coupling, a Hubbard U or long-range dispersion forces. VASP gives the energies, forces and stresses, and our own optimiser moves the atoms and the cell, with the stress corrected for the finite cutoff."}, "values": {"volume_Å3_per_atom": 13.34, "density_g_per_cm3": 6.43, "formation_energy_eV_per_atom": -0.165, "band_gap_eV": 0.0, "magnetic_order": "none"}, "structure": {"cell": {"a": 4.827, "c": 7.932}, "sites": [["Sc", "4f", "1/3", "2/3", 0.0631], ["Mn", "2a", 0, 0, 0], ["Mn", "6h", 0.8291, 0.6582, 0.25]], "relaxed_in": "AM05", "starting_structure": "a calculated one from the Materials Project", "before_relaxation": {"space_group": "P6_3/mmc", "cell": {"a": 5.342, "c": 8.235}, "sites": [["Sc", "4f", "1/3", "2/3", 0.0659], ["Mn", "2a", 0, 0, 0], ["Mn", "6h", 0.829, 0.658, 0.25]]}}, "notes_on_the_results": {"notes": ["Relaxed ScMn₂: space group P6_3/mmc, 12 atoms in the primitive cell, 13.34 Å³ per atom, 6.43 g/cm³", "Neighbours: Sc has 12 Mn at 2.83 Å and 4 Sc (3 at 2.96 and 1 at 2.97 Å). Mn1 has 6 Mn at 2.44 Å and 6 Sc at 2.83 Å [icosahedron]. Mn2 has 6 Mn (2 at 2.35, 2 at 2.44 and 2 at 2.47 Å) and 6 Sc at 2.83 Å [icosahedron].", "DFT ends in this structure both from the starting structure and from a learned potential's guess.", "Formation energy: −0.165 eV per atom, from hcp Sc (space group P6_3/mmc) and fcc Mn (space group Fm-3m, not its usual form).", "Magnetism: no moments.", "This is the lowest state found from 35 collinear starts (one more did not converge). On the structure relaxed from parallel spins, rougher runs with fewer k-points give the states these energies in meV per magnetic atom, by the share of pairs that are opposed: all of Mn1–Mn1 at 3.97 Å and 2/3 at 4.83 Å (0.6 μB on only 1/4 of the Mn), −0.3; all of Mn1–Mn1 at 3.97 Å and none at 4.83 Å, −0.1; all of Mn1–Mn1 at 3.97 Å and none at 4.83 Å (0.4 μB on only 1/4 of the Mn), −0.1; no moments, 0. The differences below zero are too small for those runs to tell, and weren't followed up. The list leaves out further states, from 0.0 up. The atoms that count as magnetic here are 1/4 of the Mn.", "Band gap (AM05): none, so it is a metal. The density of states at the Fermi level, averaged over about 0.1 eV, is 1.22 per eV per atom."]}, "run_times": {"this_calculation": ["VASP, AM05 single point, 36 runs (12 atoms): from 1.7 min (192 k-points, light settings) to 11 min (196 k-points, spin-polarised, light settings) on 16 vCPUs, summing to 3.3 h.", "VASP, AM05 single point, 5 runs (24 atoms, spin-polarised, light settings): from 23 min (96 k-points) to 2.7 h (72 k-points) on 32 vCPUs (AMD EPYC), summing to 5.7 h.", "The learned potential PET-OMat, finite-difference Hessian to precondition DFT's relaxation, 9 runs: from 8 s (24 atoms) to 13 s (12 atoms) on 4 vCPUs, summing to 94 s.", "VASP, AM05 relaxation, 6 runs (12 atoms): from 2.7 min (75 k-points, 3 steps) to 37 min (144 k-points, spin-polarised, 9 steps) on 16 vCPUs, summing to 1.7 h.", "VASP, AM05 relaxation, 3 runs (24 atoms): from 19 min (60 k-points, 3 steps) to 6.8 h (54 k-points, spin-polarised, 13 steps) on 32 vCPUs, summing to 9.2 h.", "VASP, AM05 single point, with its SCF unconverged, 2 runs (24 atoms, 96 k-points, spin-polarised, light settings): 2.0 to 2.3 h each on 32 vCPUs.", "VASP, check of an input that wasn't run, unfinished, 2 runs: 2 to 3 s each on 32 vCPUs.", "VASP, AM05 relaxation, with its SCF unconverged (24 atoms, 54 k-points, spin-polarised): 4.8 h on 32 vCPUs (AMD EPYC).", "VASP, AM05 single point with band energies (12 atoms, 320 k-points, bands at 88 k-points): 9.1 min on 16 vCPUs (AMD EPYC).", "Together these used 850 vCPU-hours."]}}